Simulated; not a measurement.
{"series": "Defects on a site of Ir in fcc Ir", "what_changes": "the guest", "about": "These values are gathered from the members' own records, and the series may have further members that aren't given here. A pair of members is compared in the methods that have both. The methods disagree on it if two put it in opposite orders, each by more than any stated margin, and it's otherwise too close to tell if one is within that margin. Signs are counted likewise. A percentage is null where the mean size is within the margin. Agreement between methods doesn't show that they're right.", "quantities": [{"quantity": "the relaxation volume, in Å³", "methods_and_checks": ["Plane-wave PAW DFT, from supercells' stresses, with each method on its own lattice. On about 4×4×4 k-points the main method (PBEsol, or RPBE in Fe, Co and Ni) missed 63 measured volumes of solutes and vacancies in elemental metals by just over 25% of their mean size on average, with every clear sign right, which narrowly fails a mark that was set beforehand. It was worst in iron and for both vacancies that were checked, whose contractions came out about twice the measured ones. No compound was checked. The series' departures from straight lines depend on the k-mesh, and are unsure."], "members": [{"member": "Ag on a site of Ir", "PBEsol": 2.0, "r²SCAN": 2.3, "RPBE": 2.7}, {"member": "Al on a site of Ir", "PBEsol": -0.5, "r²SCAN": -0.6, "RPBE": -0.6}, {"member": "Au on a site of Ir", "PBEsol": 2.7, "r²SCAN": 2.9, "RPBE": 3.2}, {"member": "Be on a site of Ir", "PBEsol": -3.6, "r²SCAN": -3.7, "RPBE": -3.9}, {"member": "Cd on a site of Ir", "PBEsol": 3.7, "r²SCAN": 3.9, "RPBE": 4.4}, {"member": "Co on a site of Ir", "PBEsol": -3.2, "r²SCAN": -2.3, "RPBE": -2.7}, {"member": "Cr on a site of Ir", "PBEsol": -2.6, "r²SCAN": -1.5, "RPBE": -2.2}, {"member": "Cu on a site of Ir", "PBEsol": -1.9, "r²SCAN": -1.9, "RPBE": -1.6}, {"member": "Fe on a site of Ir", "PBEsol": -2.5, "r²SCAN": -1.5, "RPBE": -1.9}, {"member": "Ga on a site of Ir", "PBEsol": 0.0, "r²SCAN": -0.1, "RPBE": 0.3}, {"member": "Ge on a site of Ir", "PBEsol": 0.3, "r²SCAN": 0.2, "RPBE": 0.5}, {"member": "Hf on a site of Ir", "PBEsol": 4.4, "r²SCAN": 4.7, "RPBE": 5.0}, {"member": "In on a site of Ir", "PBEsol": 4.5, "r²SCAN": 4.7, "RPBE": 5.2}, {"member": "Li on a site of Ir", "PBEsol": -2.6, "r²SCAN": -2.6, "RPBE": -2.5}, {"member": "Mg on a site of Ir", "PBEsol": 0.7, "r²SCAN": 0.6, "RPBE": 1.0}, {"member": "Mn on a site of Ir", "PBEsol": -2.3, "r²SCAN": -0.9, "RPBE": -1.6}, {"member": "Mo on a site of Ir", "PBEsol": 0.8, "r²SCAN": 1.0, "RPBE": 0.9}, {"member": "Nb on a site of Ir", "PBEsol": 2.6, "r²SCAN": 2.8, "RPBE": 2.8}, {"member": "P on a site of Ir", "PBEsol": -0.5, "r²SCAN": 0.0, "RPBE": 0.1}, {"member": "Pd on a site of Ir", "PBEsol": 0.4, "r²SCAN": 0.5, "RPBE": 0.7}, {"member": "Pt on a site of Ir", "PBEsol": 0.9, "r²SCAN": 1.0, "RPBE": 1.2}, {"member": "Re on a site of Ir", "PBEsol": 0.3, "r²SCAN": 0.3, "RPBE": 0.2}, {"member": "Rh on a site of Ir", "PBEsol": -0.6, "r²SCAN": -0.5, "RPBE": -0.4}, {"member": "Ru on a site of Ir", "PBEsol": -0.8, "r²SCAN": -0.7, "RPBE": -0.8}, {"member": "S on a site of Ir", "PBEsol": 1.7, "r²SCAN": 2.5, "RPBE": 2.4}, {"member": "Sb on a site of Ir", "PBEsol": 5.0, "r²SCAN": 5.0, "RPBE": 5.5}, {"member": "Sc on a site of Ir", "PBEsol": 2.7, "r²SCAN": 3.1, "RPBE": 3.3}, {"member": "Si on a site of Ir", "PBEsol": -1.6, "r²SCAN": -1.8, "RPBE": -1.7}, {"member": "Sn on a site of Ir", "PBEsol": 4.8, "r²SCAN": 4.8, "RPBE": 5.3}, {"member": "Ta on a site of Ir", "PBEsol": 2.7, "r²SCAN": 2.9, "RPBE": 3.0}, {"member": "Ti on a site of Ir", "PBEsol": 0.2, "r²SCAN": 0.4, "RPBE": 0.5}, {"member": "W on a site of Ir", "PBEsol": 1.3, "r²SCAN": 1.4, "RPBE": 1.3}, {"member": "Y on a site of Ir", "PBEsol": 7.5, "r²SCAN": 8.2, "RPBE": 8.5}, {"member": "Zn on a site of Ir", "PBEsol": -0.6, "r²SCAN": -0.6, "RPBE": -0.3}, {"member": "a vacancy of Ir", "PBEsol": -5.2, "r²SCAN": -5.3, "RPBE": -5.4}, {"member": "vanadium on a site of Ir", "PBEsol": -1.5, "r²SCAN": -1.4, "RPBE": -1.4}], "agreement": {"margin": 0.7, "all methods": {"on_each_member's_sign": {"agree": 25, "disagree": 0, "too_close_to_tell": 11}, "on_each_pair's_order": {"agree": 521, "disagree": 0, "too_close_to_tell": 109}}, "r²SCAN against PBEsol": {"on_each_member's_sign": {"agree": 25, "disagree": 0, "too_close_to_tell": 11}, "on_each_pair's_order": {"agree": 525, "disagree": 0, "too_close_to_tell": 105}, "mean_difference": 0.239, "mean_absolute_difference_as_percent_of_the_mean_size": 12.9, "mean_absolute_difference_in_changes_between_members_as_percent_of_their_mean_size": 12.3}, "RPBE against PBEsol": {"on_each_member's_sign": {"agree": 26, "disagree": 0, "too_close_to_tell": 10}, "on_each_pair's_order": {"agree": 533, "disagree": 0, "too_close_to_tell": 97}, "mean_difference": 0.328, "mean_absolute_difference_as_percent_of_the_mean_size": 16.9, "mean_absolute_difference_in_changes_between_members_as_percent_of_their_mean_size": 10.9}}}]}